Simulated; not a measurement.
{"formula": "Bi4MgO8", "space_group": "P-1", "property": "dielectric response", "method": {"name": "r²SCAN perturbation theory, at 0 K", "program": "dft", "known_error": "In our tests of r²SCAN on salts of Pb or Bi, without spin–orbit coupling, the static permittivity was typically 17% from the measured one and up to 68% (12 crystals), and no electronic permittivity under 10 was compared with a measurement."}, "notes": ["The indices and the reflectance, at normal incidence, hold well below the gap and above the vibrations, and the polarisability is by Clausius and Mossotti's relation. A single permittivity is a mean over directions, and the single index and the reflectance follow from the mean electronic permittivity. The principal indices are listed lowest first, and the birefringence is their spread.", "Tensors have x along a and y in the plane of a and b, and a Born tensor is that of the atom at its site's listed position, with a row for each direction of the field. An element's sites are numbered in the structure's order.", "The listed frequencies are harmonic, at Γ and transverse, with each degenerate set given once. Stability away from Γ wasn't calculated."], "caution": "Some of these results are doubtful; see the notes after them.", "values": {"static_permittivity": 46.6, "electronic_permittivity": 6.47, "ionic_permittivity": 40.1, "refractive_index": 2.54, "principal_refractive_indices": [2.44, 2.521, 2.664], "birefringence": 0.225, "reflectance_below_the_gap": 0.19, "electronic_polarisability_Å3_per_formula_unit": 30.5, "static_permittivity_tensor": [[35.7, -6.7, 18.4], [-6.7, 24.1, -5.0], [18.4, -5.0, 80.0]], "electronic_permittivity_tensor": [[6.7, -0.34, 0.24], [-0.34, 6.19, -0.31], [0.24, -0.31, 6.52]], "born_charges_e": [{"site": "Bi1", "mean": 5.01, "tensor": [[4.92, -1.54, 0.43], [-0.31, 4.86, 0.5], [0.12, 0.25, 5.26]]}, {"site": "Bi2", "mean": 5.08, "tensor": [[3.92, -1.39, 0.16], [-1.41, 4.44, -0.3], [1.02, 0.05, 6.89]]}, {"site": "Bi3", "mean": 4.46, "tensor": [[4.9, 0.62, 0.51], [0.1, 4.26, -0.72], [0.14, -0.8, 4.22]]}, {"site": "Mg", "mean": 2.02, "tensor": [[2.2, 0.41, 0.25], [-0.09, 2.31, 0.1], [0.05, -0.06, 1.57]]}, {"site": "O1", "mean": -2.37, "tensor": [[-2.38, 1.06, 0.38], [0.85, -2.01, -0.18], [0, 0.01, -2.72]]}, {"site": "O2", "mean": -2.56, "tensor": [[-2.42, -0.28, -0.51], [-0.25, -2.77, 0.33], [-0.77, 0.39, -2.48]]}, {"site": "O3", "mean": -2.84, "tensor": [[-2.69, 0.88, 0.21], [1.15, -1.94, 0.02], [0.6, -0.21, -3.89]]}, {"site": "O4", "mean": -2.75, "tensor": [[-2.92, -1.02, -1.01], [-0.95, -3.34, 0.4], [-0.55, 0.5, -1.98]]}], "infrared_active_frequencies_cm-1": [48, 55, 93, 97, 101, 140, 176, 191, 206, 224, 247, 271, 303, 332, 351, 387, 395, 421, 438, 464, 537], "permittivity_that_each_adds": [8.57, 4.04, 6.21, 1.17, 3.99, 4.7, 0.14, 2.48, 1.26, 1.84, 1.25, 0.42, 0.55, 0.82, 0.75, 0.87, 0.24, 0.38, 0.08, 0.13, 0.23], "other_optical_frequencies_cm-1": [77, 114, 150, 171, 235, 282, 304, 327, 338, 387, 398, 414, 471, 495, 557], "highest_polar_longitudinal_frequency_cm-1": 600}, "structure": {"cell": {"a": 6.262, "b": 6.27, "c": 6.454, "alpha": 110.5, "beta": 111.82, "gamma": 104.56}, "sites": [["Bi", "1a", 0, 0, 0], ["Bi", "1f", 0.5, 0, 0.5], ["Bi", "2i", 0.2978, 0.4944, 0.7212], ["Mg", "1c", 0, 0.5, 0], ["O", "2i", 0.0048, 0.6644, 0.7684], ["O", "2i", 0.0466, 0.8475, 0.2528], ["O", "2i", 0.3984, 0.6381, 0.1327], ["O", "2i", 0.4153, 0.1889, 0.2351]], "relaxed_in": "r²SCAN", "starting_structure": "a calculated one from the Materials Project"}, "ground_state": {"method": "r²SCAN", "program": "dft", "energy_above_hull_meV_per_atom": 89, "magnetic_order": "none"}, "notes_on_the_results": {"notes": ["The k-mesh may be coarse for the vibrations. It wasn't refined further, since a small error in their forces would change the static permittivity by under 4%.", "The least direct gap is only 1.23 eV in r²SCAN, whose gaps are usually too narrow, and spin–orbit coupling is left out, so the electronic permittivity and the figures that follow from it may be far off.", "Of the 40.1 that the ions add to the mean permittivity, 8.57 comes from the vibration at 48 cm⁻¹ (kinetic energy 96% Bi), 6.21 from that at 93 cm⁻¹ (70% Bi and 28% O) and 4.70 from that at 140 cm⁻¹ (65% Bi and 31% O). The polar vibrations' mean frequency, weighted by what each adds and taken over inverse squares, is 77 cm⁻¹.", "The lowest optical vibration's kinetic energy is 96% Bi, and the highest one's 99% O.", "The structure's symmetry forbids piezoelectricity.", "The remaining notes are on the crystal's structure and ground state.", "Learned potentials relaxed some other structures of this formula and put them higher, and DFT didn't calculate them, so one may still be lower.", "At its size, the gap in r²SCAN is typically 20 to 40% too narrow, by our tests, and can be under half the real one."]}, "run_times": {"this_property": ["r²SCAN DFPT Γ-point phonons, permittivity and Born charges with their ground state (13 atoms, 5×5×5 k-mesh, further k-points of its own for the field's response): 1.7 min on 16 vCPUs (AMD EPYC)."]}}